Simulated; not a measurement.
{"formula": "Bi3InSn2Se8", "space_group": "C2/m", "property": "doping limits", "method": {"name": "r²SCAN+rVV10 supercells of the charged native defects, at one k-point, corrected for their size, and set against HSE06's band edges", "program": "VASP 6.6.1, with our DFT code for the band edges and the permittivity, and pydefect 0.10.1 for the correction", "known_error": "Where two crystals' limits differed by 0.75 eV or more, the one with the lower value had reached the higher measured carrier density in 26 of 26 p-type pairs, mostly against three oxides, and 36 of 47 n-type ones, and in wide gaps the limits can be too hopeful by 0.7 eV or more."}, "notes": ["A limit is the Fermi level at which the first of these native defects costs nothing, and says nothing of whether a dopant dissolves or is shallow.", "The remaining notes are on the crystal's structure and ground state.", "Without spin–orbit coupling, the gap in r²SCAN+rVV10 of a compound of Pb, Bi or Po can be far wider than the real one, as it is in PbTe and Bi₂Te₃.", "With spin–orbit coupling a gap in r²SCAN+rVV10 is usually too narrow, so it needn't be nearer the real one than the gap without."], "structure": {"cell": {"a": 13.636, "b": 4.123, "c": 15.429, "beta": 114.09}, "sites": [["Bi", "2a", 0, 0, 0], ["Bi", "4i", 0.3495, 0, 0.1396], ["In", "2d", 0, 0.5, 0.5], ["Sn", "4i", 0.2819, 0, 0.6428], ["Se", "4i", 0.0028, 0, 0.1918], ["Se", "4i", 0.1184, 0, 0.4648], ["Se", "4i", 0.3354, 0, 0.9365], ["Se", "4i", 0.3397, 0, 0.3209]], "relaxed_in": "r²SCAN+rVV10", "starting_structure": "a calculated one from the Open Quantum Materials Database"}, "values": {"host_band_gap_eV": 0.65, "p_type_limit_above_valence_band_eV": 0.47, "n_type_limit_below_conduction_band_eV": -0.06, "growth_for_these_limits": "the best for each doping"}, "ground_state": {"method": "r²SCAN+rVV10", "program": "our DFT code", "energy_above_hull_meV_per_atom": 8, "magnetic_order": "none"}, "notes_on_the_results": {"notes": ["The limits are from vacancies of Bi, In, Sn and Se; interstitial Bi, In, Sn and Se; the antisites Se on Bi, Se on Sn, Se on In, Bi on Sn, Bi on In, Sn on Bi, Sn on In, In on Se, In on Sn, Bi on Se, Sn on Se and In on Bi. Of the sites of Se, only three were calculated. Net charges are in brackets, with any spin. With its electrons paired, each is taken at its usual charges, or, if it has none, at growing charges of both signs, up to one that is too great for it, and beyond 4 only as far as its ions' full charges lead. Unpaired electrons are tried where one of those states has a level for them. A listed state needn't be the defect's stable one anywhere in the gap, and at a high charge may include carriers that the host traps beside it. The supercell has 70 atoms, and its images lie 12.4 Å apart. There, at one mean-value k-point, away from Γ, VASP relaxed 100 defect structures with PBEsol, and then, with r²SCAN+rVV10, each defect's best at each charge that it held. A relaxation stops, often at its first step in the second functional, once it is predicted to gain under 4 meV more in the first or 8 meV in the second, and that gain is counted. One that runs out of steps may have up to 50 meV left. The size correction (after Kumagai and Oba) uses a static permittivity of 26 to 69 by axis.", "Aligned by the mean electrostatic potential, HSE06's valence-band top lies 0.14 eV below r²SCAN+rVV10's, and its conduction-band bottom 0.05 eV above r²SCAN+rVV10's, whose gap is 0.46 eV with the supercell's settings. Spin–orbit coupling is left out, and may narrow that gap by up to about 1 eV. The chemical potentials are bounded by the crystal's competing phases, calculated in our DFT code with r²SCAN+rVV10 at 0 K. Any lower form of its own formula is ignored. These energies put the crystal 8 meV per atom above its competing phases of other formulas, which is within the functional's error, so it is taken as level with them, which narrows the chemical potentials' range or fixes them.", "p-type limit: 0.47 eV, counted from the valence-band top into the gap. With the Fermi level there, Bi on Sn (+) costs nothing. This is with chemical potentials, counted from the elements at 0 K, of −0.54 eV for Bi, −1.13 eV for In, −0.58 eV for Sn and −0.37 eV for Se, in equilibrium with solid Bi₂Se₃ from the Materials Project, solid SnSe from the Materials Project, solid In₂Se₃ (structure by analogy) and solid SnSe₂ from the Materials Project.", "In that growth, with the Fermi level at the valence-band top, the formation energies, in the order in which the donors would pin it, are −0.47 eV for Bi on Sn (+), −0.26 eV for Sn on In (+), −0.16 eV for interstitial In (3+), −0.15 eV for interstitial Sn (4+), 0.00 eV for interstitial Bi (3+), 0.07 eV for interstitial Sn (3+, spin 1/2), 0.13 eV for In on Sn (+), 0.30 eV for interstitial Sn (2+), 0.31 eV for the Se vacancy (2+), 0.72 eV for In on Se (3+), 0.69 eV for interstitial In (2+, spin 1/2), 0.41 eV for Sn on Bi (+), 1.40 eV for Se on Sn (2+), 1.53 eV for In on Se (2+, spin 1/2), 1.57 eV for interstitial In (+), 1.58 eV for Se on Sn (+, spin 1/2), 1.60 eV for Se on In (+), 1.62 eV for Se on Bi (+) and 1.96 eV for In on Se (+). Bi on Sn (+) has 5 Se at 2.70 to 3.15 Å, where Sn had 5 Se at 2.74 to 3.27 Å.", "n-type limit: −0.06 eV, counted from the conduction-band bottom into the gap, and so inside the band. Only with the Fermi level there would Sn on Bi (−) cost nothing. By HSE06's edges that is too near the edge to tell whether n-type doping is hindered. This is with chemical potentials, counted from the elements at 0 K, of −0.17 eV for Bi, −0.76 eV for In, −0.34 eV for Sn and −0.62 eV for Se, in equilibrium with solid Bi₂Se₃ from the Materials Project, solid SnSe from the Materials Project, solid In₂Se₃ (structure by analogy) and solid BiIn₂Se₄ (structure by analogy). The limit depends on how stable solid In₂Se₃ and solid BiIn₂Se₄ really are, for which only a predicted structure was used.", "In that growth, with the Fermi level at the conduction-band bottom, the formation energies, in the order in which the acceptors would pin it, are 0.06 eV for Sn on Bi (−), 0.47 eV for the Bi vacancy (3−), 1.03 eV for the In vacancy (3−), 0.91 eV for In on Bi (2−), 0.48 eV for In on Bi (−, spin 1/2), 0.99 eV for the Sn vacancy (2−), 0.53 eV for Sn on In (−), 0.65 eV for Bi on Se (−), 1.39 eV for the Se vacancy (2−), 0.71 eV for In on Sn (−), 1.50 eV for Sn on Se (2−), 1.55 eV for the In vacancy (2−, spin 1/2), 2.86 eV for In on Se (3−), 2.46 eV for In on Se (2−, spin 1/2), 2.71 eV for interstitial Se (2−), 1.45 eV for the Se vacancy (−, spin 1/2), 1.51 eV for the Sn vacancy (−, spin 1/2), 1.62 eV for Sn on Se (−, spin 1/2) and 2.23 eV for In on Se (−). Where a defect costs more at a greater charge, by these energies it never takes that charge with the Fermi level in the gap. Sn on Bi (−) has 6 Se at 2.90 to 2.96 Å, where Bi had 6 Se at 2.91 to 2.94 Å.", "Interstitial Bi (5+), interstitial Bi (4+), Se on In (3+), Se on In (2+), Bi on Sn (3+), Bi on Sn (2+), Bi on In (2+), Bi on In (+), In on Se (5+) and In on Se (4+) are left out, since each doesn't hold that charge here, and takes electrons from the valence band or from distant atoms. Interstitial Se (−) is left out, since it doesn't hold that charge here, and gives electrons to the conduction band or to distant atoms. Whether a defect holds a charge was tested only in PBEsol or r²SCAN, so a state that is left out might be held with the Fermi level between r²SCAN's band edge and HSE06's. A hole or an electron in a wide orbital that is made of a band's own states is taken to move with that band's edge from r²SCAN to HSE06. The formation energies above include that change, which is 0.10 eV for interstitial In (+), 0.05 eV for interstitial In (2+, spin 1/2), 0.28 eV for Sn on Bi (+), 0.05 eV for the Se vacancy (−, spin 1/2), 0.14 eV for the Sn vacancy (−, spin 1/2), 0.14 eV for the In vacancy (2−, spin 1/2), 0.10 eV for In on Se (3−), 0.10 eV for In on Bi (2−) and 0.05 eV for In on Bi (−, spin 1/2).", "The remaining notes are on the crystal's structure and ground state.", "Spin–orbit coupling takes the ground state's density of states at the Fermi level from 0.00 to 0.03 per eV per atom."]}, "run_times": {"this_property": ["Our DFT code, r²SCAN single point (14 atoms, 36 k-points): 12 s on 4 vCPUs (AMD EPYC).", "Our DFT code, r²SCAN single point (14 atoms, 135 k-points): 10 s on 16 vCPUs (Intel Xeon).", "Our DFT code, r²SCAN single point with band energies, 3 runs (14 atoms, 80 k-points): from 26 s (bands at 10 k-points) to 75 s (bands at 98 k-points) on 4 vCPUs (Intel Xeon), summing to 2.2 min.", "Our DFT code, r²SCAN single point with band energies, 3 runs (14 atoms): from 7 s (64 k-points, bands at 4 k-points) to 15 s (80 k-points, bands at 10 k-points) on 16 vCPUs, summing to 32 s.", "Our DFT code, HSE06 single point with band energies (14 atoms, 40 k-points, bands at 4 k-points): 3.2 min on 32 vCPUs (AMD EPYC).", "Our DFT code, r²SCAN DFPT Γ-point phonons, permittivity and Born charges with their ground state (14 atoms, 135 k-points, 270-point k-mesh for the density and further k-points of its own for the field's response): 5.9 min on 16 vCPUs (AMD EPYC).", "pydefect, finite-size charge corrections, 138 runs: 2 to 3 s each on 4 vCPUs, summing to 5.0 min.", "Its runs, timed or not, include those on the perfect crystal, and any on an element, but not those behind its hull of competing phases."]}}